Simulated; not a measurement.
{"material": "amorphous SiO₂/largely crystalline HfO₂ with an oxide layer of 75% Ta and 25% Y", "family": "dipole layers between amorphous silica and largely crystalline hafnia", "design": {"dopant": "Ta", "codopant": "Y", "share": 25}, "added_cations_1e14_per_cm2": {"Ta": 5.44, "Y": 1.81}, "method": "Learned potentials made this structure. NEP89 quenched the two films, and PET-MAD relaxed them, and then, with every mass set to 25 u, melted the middle of the stack at 5000 K, held it at 3200 K for 4.5 ps, cooled it to 1400 K in 9 ps and then to 100 K, and relaxed it. r²SCAN at 500 eV (PAW, Γ point, dipole correction) then relaxed it for up to 12 steps, towards 0.12 eV/Å. Atoms tagged 0 stayed where the potentials put them, and those tagged 2 moved as one body. The undoped stacks' and crystalline oxides' values were calculated beforehand in the DFT code, with the same PAW files. A threshold shift is the vacuum step of a blank, which is the same stack with a layer of HfO₂, less this stack's.", "check_against_measurements": "This method missed its check: for six elements, differences between mean shifts were 0.32 V off, where 0.25 was allowed and predicting no change gives 0.44. That supports a large change's direction, and not its size. The other quantities are unchecked. Measured with Y alone, in other stacks: −0.14 V for 0.1 nm of its oxide, and −0.22 V for 0.7 nm (Zheng et al., IEEE Transactions on Electron Devices, 2022).", "limits": "There is no silicon channel, gate metal or fixed charge, and the layer was put at the interface by hand. The potentials have no explicit long-range electrostatics. PET-MAD's energies favour large dipoles more than r²SCAN's do, so it probably exaggerates differences between layers. The slab's free faces can set its gap. The melt's height is fixed by an assumed volume for each oxide, which the added thickness mostly repeats.", "note": "This is one small glass. Its step scatters from glass to glass by 0.6 to 1.2 V, depending on the layer, so only the mean of many is a prediction. A state's shares are as the DFT code divides it among the atoms, and another division would give other shares.", "zero_of_the_shifts": "The blank only adds HfO₂ to HfO₂, which should shift nothing, yet its vacuum step lies 0.26 ± 0.05 V from that of the stack with no layer, for an unknown cause. So the zero of these shifts is unsure by about that much, and those from the blank were mostly more negative than the measured ones. This layer's mean shift is negative from the blank and positive from the stack with no layer, so the calculation doesn't show which way it moves a threshold.", "threshold_shift_of_all_cells_V": {"mean": -0.207, "standard_error": 0.069, "cells": 126, "mean_from_the_stack_with_no_layer": 0.056}, "left_out_of_the_mean_because": "the gap was under 0.2 eV", "r2SCAN": {"vacuum_step_hafnia_less_silica_eV": 0.046, "slab_gap_eV": 0.023, "highest_filled_state_shares": {"Si": 0.0, "O": 0.96, "Hf": 0.04, "Ta": 0.0, "Y": 0.0}, "lowest_empty_state_shares": {"Si": 0.65, "O": 0.35, "Hf": 0.0, "Ta": 0.0, "Y": 0.0}, "threshold_shift_V": -1.841, "largest_force_left_eV_per_angstrom": 0.095, "dopants": {"Ta": {"effective_coordination_number": 4.84, "oxygen_bond_angstrom": 1.929, "share_of_its_oxygens_on_Si": 0.21, "share_of_its_oxygens_on_Hf": 0.68}, "Y": {"effective_coordination_number": 5.47, "oxygen_bond_angstrom": 2.254, "share_of_its_oxygens_on_Si": 0.3, "share_of_its_oxygens_on_Hf": 0.4}}, "Si_O_Si_bridges": 43, "oxygens_on_one_Si": 9, "O_O_bonds": 0}, "structure_from_the_learned_potentials": {"cell_angstrom": [10.5, 10.5, 30.0], "elements": "Si O O Si O O Si O O O O O O O O O O O Si Si O Si O O O O Si Si O O Si O O Si Si O Si O Si Si O O O O Si Si O O O O O O O Si Si O O O Si Si Si O O Si O O O Si O O O Si O O O O Hf O O O O Hf O O O O Hf O O O O O O Hf O Hf O O Hf O O O O Hf Hf Hf Hf Hf O Hf Hf Hf Hf O Hf Hf Hf O Hf O O O O Hf O Hf O O O O O O O O O O Hf O O Hf O Hf O O Ta Ta O O Ta O O O O O O O Ta O O O O O O O Y Ta O Y O Ta", "tags": "00100110100011011001000010011011101100100111100001101101110010010111010111121121111211222212122221221222112121112122112211122111221212221122211211111111111111111111111111", "positions_angstrom": [[9.808, 4.388, 6.212], [6.827, 3.411, 8.005], [9.661, 6.568, 12.341], [0.954, 9.727, 6.659], [6.502, 7.398, 5.663], [5.014, 6.922, 10.019], [3.017, 4.511, 9.396], [2.878, 5.903, 8.567], [8.64, 7.475, 10.004], [0.759, 0.532, 5.673], [5.803, 4.938, 6.215], [9.678, 7.114, 7.667], [5.598, 5.956, 12.416], [3.935, 1.434, 11.81], [9.866, 4.404, 7.826], [3.006, 8.346, 9.374], [9.687, 0.905, 12.264], [4.779, 7.23, 7.5], [6.358, 0.833, 6.647], [9.418, 10.486, 13.59], [8.28, 4.0, 5.817], [10.03, 7.358, 6.104], [0.396, 3.266, 5.719], [7.738, 0.859, 7.546], [6.235, 4.686, 10.23], [0.888, 8.255, 5.978], [6.811, 3.658, 6.409], [9.782, 7.551, 13.651], [2.12, 9.992, 11.235], [4.859, 0.7, 7.363], [10.481, 4.069, 9.301], [2.971, 7.587, 11.944], [5.462, 3.38, 12.765], [3.263, 0.778, 7.797], [5.834, 3.421, 9.306], [3.61, 4.886, 10.89], [3.914, 7.117, 8.843], [10.159, 9.804, 7.681], [5.473, 1.96, 11.921], [6.037, 6.415, 6.858], [4.265, 3.652, 8.824], [9.949, 3.477, 12.666], [5.958, 2.174, 10.337], [1.592, 3.782, 9.268], [5.104, 5.602, 10.923], [0.844, 1.93, 6.524], [7.196, 6.24, 8.017], [6.655, 10.052, 5.666], [10.175, 5.834, 5.537], [1.442, 1.979, 11.432], [10.279, 5.412, 10.156], [2.39, 1.992, 7.087], [0.688, 7.894, 10.593], [2.653, 0.985, 10.958], [7.415, 8.677, 6.06], [0.793, 7.903, 14.041], [9.825, 2.823, 10.178], [3.085, 1.028, 9.381], [9.21, 0.554, 8.193], [8.287, 7.394, 8.435], [10.362, 2.268, 11.646], [6.299, 2.237, 5.802], [8.869, 8.301, 5.416], [2.224, 8.428, 10.826], [10.222, 1.77, 7.723], [7.51, 4.565, 13.908], [6.402, 0.884, 12.646], [5.937, 4.731, 13.555], [7.6, 8.695, 7.702], [9.068, 8.95, 13.208], [2.43, 9.941, 7.327], [9.972, 6.861, 10.76], [3.372, 2.774, 19.833], [6.173, 2.4, 19.475], [6.342, 5.551, 20.985], [6.286, 9.051, 24.573], [4.712, 6.725, 20.372], [2.981, 7.877, 20.45], [2.788, 9.053, 24.575], [9.746, 5.431, 20.898], [1.029, 5.889, 19.028], [1.041, 7.134, 20.523], [9.011, 6.619, 14.768], [4.533, 6.648, 22.57], [0.709, 5.026, 14.565], [6.935, 7.189, 16.728], [4.531, 2.65, 24.147], [9.784, 6.612, 24.532], [1.035, 9.372, 22.762], [2.785, 3.799, 24.584], [7.758, 10.482, 19.005], [6.282, 1.357, 24.518], [3.002, 7.337, 15.713], [2.785, 10.488, 23.041], [1.027, 1.402, 22.562], [6.287, 10.488, 23.045], [4.531, 1.397, 22.561], [10.484, 7.952, 16.578], [9.786, 10.492, 23.048], [9.786, 9.055, 24.579], [0.911, 3.454, 18.26], [4.536, 9.37, 22.756], [8.035, 1.401, 22.565], [4.536, 7.904, 24.151], [3.105, 9.345, 19.058], [7.9, 1.423, 20.407], [1.032, 2.65, 24.152], [2.668, 4.436, 19.149], [6.28, 3.799, 24.574], [9.832, 4.528, 19.012], [7.971, 6.745, 20.497], [1.213, 4.054, 16.323], [8.038, 7.904, 24.152], [2.622, 9.812, 14.617], [6.283, 5.239, 23.051], [2.784, 5.239, 23.057], [6.381, 9.075, 18.132], [10.48, 0.098, 14.813], [1.036, 7.906, 24.157], [9.783, 1.36, 24.522], [6.422, 7.94, 19.991], [2.994, 0.037, 20.741], [4.41, 1.964, 17.069], [9.785, 5.242, 23.058], [8.038, 6.65, 22.57], [3.131, 0.888, 15.887], [9.611, 0.236, 20.761], [6.264, 0.39, 21.076], [8.036, 4.124, 22.764], [8.039, 9.373, 22.759], [2.737, 5.447, 20.949], [2.785, 6.611, 24.528], [4.994, 5.41, 14.681], [2.781, 1.357, 24.512], [1.034, 4.126, 22.77], [6.288, 6.608, 24.522], [9.354, 1.212, 16.164], [8.822, 2.95, 19.534], [4.53, 4.121, 22.759], [8.033, 2.653, 24.151], [9.782, 3.801, 24.584], [4.522, 1.298, 20.42], [1.772, 2.256, 15.712], [1.031, 6.653, 22.574], [9.472, 4.479, 14.191], [6.151, 10.446, 14.426], [1.017, 8.925, 19.259], [9.802, 5.156, 16.888], [1.637, 8.591, 15.668], [4.452, 5.394, 18.965], [7.563, 1.806, 16.791], [9.66, 3.052, 15.398], [8.391, 5.972, 18.664], [9.595, 8.034, 20.499], [2.39, 9.866, 17.135], [4.532, 7.955, 18.284], [6.073, 2.593, 17.591], [6.175, 4.311, 17.091], [10.136, 0.37, 17.761], [4.848, 10.422, 18.861], [2.876, 4.772, 17.038], [5.61, 8.837, 13.768], [8.533, 8.457, 18.106], [8.137, 0.5, 14.518], [4.077, 7.374, 13.695], [8.824, 6.894, 16.899], [4.692, 1.041, 14.64], [4.805, 6.04, 16.877], [6.248, 9.904, 16.282], [9.707, 9.651, 19.187]]}, "structure_after_r2SCAN": {"cell_angstrom": [10.5, 10.5, 30.0], "elements": "Si O O Si O O Si O O O O O O O O O O O Si Si O Si O O O O Si Si O O Si O O Si Si O Si O Si Si O O O O Si Si O O O O O O O Si Si O O O Si Si Si O O Si O O O Si O O O Si O O O O Hf O O O O Hf O O O O Hf O O O O O O Hf O Hf O O Hf O O O O Hf Hf Hf Hf Hf O Hf Hf Hf Hf O Hf Hf Hf O Hf O O O O Hf O Hf O O O O O O O O O O Hf O O Hf O Hf O O Ta Ta O O Ta O O O O O O O Ta O O O O O O O Y Ta O Y O Ta", "tags": "00100110100011011001000010011011101100100111100001101101110010010111010111121121111211222212122221221222112121112122112211122111221212221122211211111111111111111111111111", "positions_angstrom": [[9.808, 4.388, 6.212], [6.827, 3.411, 8.005], [9.708, 6.624, 12.327], [0.954, 9.727, 6.659], [6.502, 7.398, 5.663], [5.027, 6.933, 9.999], [3.022, 4.514, 9.401], [2.878, 5.903, 8.567], [8.632, 7.491, 9.999], [0.759, 0.532, 5.673], [5.803, 4.938, 6.215], [9.678, 7.114, 7.667], [5.63, 5.997, 12.375], [3.901, 1.523, 11.788], [9.866, 4.404, 7.826], [3.01, 8.36, 9.34], [9.594, 0.964, 12.17], [4.779, 7.23, 7.5], [6.358, 0.833, 6.647], [9.369, 10.564, 13.519], [8.28, 4.0, 5.817], [10.03, 7.358, 6.104], [0.396, 3.266, 5.719], [7.738, 0.859, 7.546], [6.248, 4.702, 10.206], [0.888, 8.255, 5.978], [6.811, 3.658, 6.409], [9.837, 7.646, 13.616], [2.157, 9.99, 11.236], [4.859, 0.7, 7.363], [10.486, 4.102, 9.301], [2.942, 7.526, 11.86], [5.485, 3.42, 12.733], [3.263, 0.778, 7.797], [5.832, 3.431, 9.304], [3.631, 4.891, 10.882], [3.914, 7.117, 8.843], [10.159, 9.804, 7.681], [5.456, 1.994, 11.902], [6.037, 6.415, 6.858], [4.265, 3.652, 8.824], [9.981, 3.537, 12.611], [5.953, 2.184, 10.318], [1.592, 3.794, 9.268], [5.119, 5.616, 10.903], [0.844, 1.93, 6.524], [7.196, 6.24, 8.017], [6.655, 10.052, 5.666], [10.175, 5.834, 5.537], [1.393, 1.959, 11.368], [10.294, 5.452, 10.139], [2.39, 1.992, 7.087], [0.67, 7.958, 10.525], [2.644, 0.995, 10.952], [7.415, 8.677, 6.06], [0.85, 8.015, 13.966], [9.794, 2.854, 10.134], [3.082, 1.021, 9.374], [9.21, 0.554, 8.193], [8.287, 7.394, 8.435], [10.332, 2.31, 11.61], [6.299, 2.237, 5.802], [8.869, 8.301, 5.416], [2.22, 8.436, 10.789], [10.222, 1.77, 7.723], [7.525, 4.654, 13.845], [6.384, 0.882, 12.562], [5.947, 4.782, 13.522], [7.6, 8.695, 7.702], [9.083, 9.014, 13.141], [2.43, 9.941, 7.327], [9.984, 6.9, 10.744], [3.436, 3.009, 19.759], [6.219, 2.598, 19.378], [6.386, 5.794, 20.908], [6.334, 9.315, 24.492], [4.752, 6.946, 20.278], [3.024, 8.111, 20.393], [2.836, 9.318, 24.494], [9.802, 5.679, 20.822], [1.077, 6.127, 18.94], [1.078, 7.365, 20.435], [9.041, 6.728, 14.721], [4.581, 6.912, 22.489], [0.725, 5.144, 14.484], [6.978, 7.315, 16.627], [4.579, 2.914, 24.066], [9.833, 6.876, 24.45], [1.083, 9.637, 22.68], [2.833, 4.063, 24.503], [7.808, 10.699, 18.944], [6.33, 1.622, 24.436], [3.061, 7.511, 15.648], [2.833, 10.752, 22.96], [1.075, 1.666, 22.48], [6.335, 10.753, 22.963], [4.579, 1.662, 22.48], [10.496, 8.146, 16.469], [9.834, 10.756, 22.966], [9.834, 9.32, 24.498], [0.97, 3.662, 18.219], [4.584, 9.635, 22.674], [8.083, 1.666, 22.484], [4.585, 8.168, 24.07], [3.14, 9.56, 19.003], [7.952, 1.656, 20.327], [1.08, 2.914, 24.07], [2.715, 4.656, 19.07], [6.328, 4.063, 24.493], [9.886, 4.748, 18.942], [8.018, 6.974, 20.419], [1.248, 4.226, 16.276], [8.086, 8.169, 24.071], [2.539, 10.018, 14.529], [6.331, 5.503, 22.969], [2.832, 5.504, 22.976], [6.404, 9.296, 18.104], [10.456, 0.272, 14.697], [1.084, 8.171, 24.075], [9.831, 1.624, 24.441], [6.475, 8.17, 19.93], [3.04, 0.275, 20.661], [4.398, 2.143, 16.982], [9.833, 5.506, 22.977], [8.086, 6.914, 22.488], [3.118, 1.063, 15.806], [9.664, 0.48, 20.669], [6.313, 0.623, 20.995], [8.084, 4.388, 22.683], [8.087, 9.637, 22.678], [2.783, 5.68, 20.864], [2.833, 6.875, 24.446], [4.978, 5.452, 14.628], [2.829, 1.621, 24.431], [1.082, 4.39, 22.688], [6.336, 6.873, 24.441], [9.326, 1.345, 16.068], [8.86, 3.181, 19.45], [4.578, 4.386, 22.678], [8.081, 2.917, 24.07], [9.83, 4.065, 24.502], [4.572, 1.531, 20.342], [1.771, 2.434, 15.637], [1.079, 6.917, 22.492], [9.495, 4.592, 14.12], [6.107, 10.489, 14.366], [1.058, 9.14, 19.173], [9.849, 5.329, 16.835], [1.677, 8.754, 15.608], [4.505, 5.597, 18.885], [7.526, 1.929, 16.674], [9.639, 3.2, 15.351], [8.429, 6.176, 18.599], [9.626, 8.279, 20.423], [2.454, 10.025, 17.053], [4.575, 8.156, 18.249], [6.07, 2.761, 17.497], [6.202, 4.47, 16.988], [10.157, 0.55, 17.648], [4.896, 10.647, 18.783], [2.906, 4.97, 16.954], [5.513, 8.884, 13.732], [8.552, 8.66, 18.018], [8.09, 0.546, 14.455], [4.042, 7.365, 13.627], [8.848, 7.068, 16.836], [4.692, 1.137, 14.564], [4.849, 6.218, 16.81], [6.235, 10.007, 16.219], [9.731, 9.858, 19.111]]}, "run_times": ["melt and quench of 2 cells with the learned potential PET-MAD, 64 runs (170 atoms): 2,291 to 6,774 s each on 4 vCPUs (AMD EPYC, Intel Xeon).", "r²SCAN relaxation, 128 runs (170 atoms): 118 to 1,296 s each on 16 vCPUs (AMD EPYC, Intel Xeon).", "HSE06 single point, 4 runs (170 atoms): 442 to 1,157 s each on 16 vCPUs (AMD EPYC)."]}